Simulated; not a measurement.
{"formula": "K2MnCr2Se6", "space_group": "C2/m", "property": "relaxed structure and formation energy", "method": {"name": "r²SCAN+rVV10", "program": "dft"}, "notes": ["A learned potential took the relaxation's first steps, and DFT finished it. No distortion of lower symmetry was looked for, except any that an order of spins or orbitals brings, so the crystal may be unstable against one.", "The hull is built from a list of measured and predicted phases of these elements, in the same method. Most of those were relaxed by a learned potential and then loosely by DFT, which in a few left the potential's cell as it was.", "In our tests the cohesive energies of 22 transition metals missed by 0.4 eV per atom on average, and a compound carries its elements' errors in proportion.", "A label such as Se1 counts that element's sites, in the structure's order.", "Our list of phases has no other structure of this formula, so none was compared.", "Without a U, the gap in r²SCAN+rVV10 of a compound with moments on an open d shell can be several times too narrow.", "r²SCAN+rVV10 can choose the wrong magnetic order, or give one to a crystal that really has none."], "caution": "Some of these results are doubtful; see the notes after them.", "structure": {"cell": {"a": 6.406, "b": 11.087, "c": 7.879, "beta": 105.93}, "sites": [["K", "4g", 0, 0.1678, 0], ["Mn", "2c", 0, 0, 0.5], ["Cr", "4h", 0, 0.3324, 0.5], ["Se", "4i", 0.2708, 0, 0.3201], ["Se", "8j", 0.2265, 0.1633, 0.6796]], "relaxed_in": "r²SCAN+rVV10", "before_relaxation": {"source": "a calculated one from the Alexandria database", "space_group": "C2/m", "cell": {"a": 6.47, "b": 11.196, "c": 7.998, "beta": 105.79}, "sites": [["K", "4g", 0, 0.167, 0], ["Mn", "2c", 0, 0, 0.5], ["Cr", "4h", 0, 0.3323, 0.5], ["Se", "4i", 0.2718, 0, 0.3242], ["Se", "8j", 0.2249, 0.1638, 0.6756]]}}, "values": {"formation_energy_eV_per_atom": -1.022, "energy_above_hull_meV_per_atom": 0, "cohesive_energy_eV_per_atom": 3.66, "band_gap_eV": 0.45, "gap_is_direct": false, "least_direct_gap_eV": 0.61, "density_g_per_cm3": 4.39, "volume_Å3_per_atom": 24.46, "magnetic_order": "ferromagnetic", "kind_of_order_is_decided_in_this_method": false, "net_moment_μB_per_formula_unit": 9.0, "dimensions_of_bonding": 3, "is_polar": false, "nearest_neighbours_Å": {"Mn–Se": 2.5, "Cr–Se": 2.54, "K–Se": 3.23}, "neighbours": {"K": "6 Se (2 at 3.23 and 4 at 3.24 Å)", "Mn": "6 Se (4 at 2.50 and 2 at 2.52 Å) [MnSe₆ octahedron, angles 86 to 94°]", "Cr": "6 Se (4 at 2.54 and 2 at 2.55 Å) [CrSe₆ octahedron, angles 85 to 95°]", "Se1": "1 Mn at 2.52 Å, 2 Cr at 2.54 Å and 2 K at 3.23 Å", "Se2": "1 Mn at 2.50 Å, 2 Cr at 2.54 and 2.55 Å and 2 K at 3.24 Å"}, "shortest_distances_of_other_pairs_Å": {"K–K": 3.68, "Mn–Cr": 3.68, "Cr–Cr": 3.69}, "lowest_mixture_of_other_formulas": [{"formula": "KCr3Se5", "space_group": "C2/m", "share_of_atoms": 0.545, "formation_energy_eV_per_atom": -0.995, "structure_is_by_analogy": true}, {"formula": "K2Mn3Se4", "space_group": "Ibam", "share_of_atoms": 0.218, "formation_energy_eV_per_atom": -1.179, "structure_is_by_analogy": true}, {"formula": "K2Se3", "space_group": "Cmc2_1", "share_of_atoms": 0.182, "formation_energy_eV_per_atom": -0.957, "structure_is_from": "the Materials Project"}, {"formula": "MnSe2", "space_group": "P-3m1", "share_of_atoms": 0.054, "formation_energy_eV_per_atom": -0.685, "structure_is_by_analogy": true}], "energy_above_that_mixture_meV_per_atom": -11}, "notes_on_the_results": {"notes": ["Through its 6 Se, Mn shares edges with 6 Cr. Through its 6 Se, Cr shares edges with 3 Mn and 3 Cr. That count leaves out K.", "The formation energy is relative to bcc K, antiferromagnetic δ-Mn (lower in r²SCAN+rVV10 than its usual form), antiferromagnetic bcc Cr and trigonal Se.", "The MnSe₂ in the mixture lies 50 meV per atom below a measured form, which is in space group Pa-3 (COD 1010097).", "The relaxed crystal is itself among the listed phases, one from Alexandria.", "The magnetic order is undecided, since the lowest states are too close to rank with confidence.", "The gap depends on the order: in r²SCAN+rVV10 and on the same k-points, another state, with opposed spins and no net moment, has a gap that is 0.13 eV wider.", "The band gap is indirect, from Γ to a point near k = (0.24, 0.69, 0.2). Both edges of the gap belong to the majority spin. The least direct gap within one spin lies at the zone-boundary point k = (0, 0, 0.5). Here k is in the reciprocal axes of the conventional cell."], "on_the_method": {"known_error": "On compounds with a large volume per atom in our tests, it missed measured formation enthalpies by 0.06 eV per atom and volumes by 1.7% on average. Its competing phases and elements may have used any of our builds. Put on one zero, their energies agreed within 0.13 meV per atom in nine of ten, but about one magnetic run in fifty ended in another state."}}, "run_times": {"relaxation_and_ground_state": ["The learned potential PET-OMat, first guess at the structure, which DFT may not use (11 atoms): 8 s on 4 vCPUs (AMD EPYC).", "r²SCAN+rVV10 single point (11 atoms, 36 k-points, spin-polarised): 20 s on 4 vCPUs (AMD EPYC).", "r²SCAN+rVV10 single point, 20 runs (spin-polarised): from 7 s (11 atoms, 90 k-points, light settings) to 57 s (22 atoms, 96 k-points) on 16 vCPUs, summing to 6.9 min.", "r²SCAN+rVV10 relaxation (11 atoms, 81 k-points, spin-polarised, 5 steps): 12 s on 16 vCPUs (AMD EPYC).", "r²SCAN+rVV10 single point with band energies, 3 runs (11 atoms, 192 k-points, spin-polarised): from 19 s (bands at 171 k-points) to 25 s (bands at 27 k-points) on 16 vCPUs, summing to 68 s.", "Together these used 2.2 vCPU-hours."]}}